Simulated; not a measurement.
{"formula": "Sr2Ag3In4Ge", "space_group": "P-4m2", "property": "optical response and colour of a metal", "method": {"name": "r²SCAN", "program": "dft", "known_error": "In our tests on 21 metals, its reflectance near 633 nm missed the measured one by 4 percentage points in the median, but by 19 to 28 in copper, TiN and AuAl₂, and in an earlier test by 38 in VN."}, "notes": ["The spectrum is that of independent particles, without local fields or spin–orbit coupling. The free electrons' damping isn't calculated, but taken as 0.1 eV. The transitions between bands are smeared by 0.1 eV, and their lifetimes, which would smooth peaks and dips, are left out.", "A reflectance is a flat surface's at normal incidence, and the colour is that of its mirror reflection in daylight. They and ε are means over polarisations. The film is free-standing and has that mean ε, and the sunlight is AM1.5G. The sphere is far smaller than the wavelength, and a value for a range is a mean over photon energy.", "r²SCAN puts the filled d bands of Ag too high, so any transitions from them begin too low, in a true metal by some tenths of an eV.", "The lowest plasmon is taken as the first energy at which ε₁ rises through zero with an ε₂ under 2, or under 5 if that zero is sharp. The strongest peak of energy loss can lie far higher. Over 8 eV ε₁ often grazes zero, so the plasmon can be many eV wide, and another zero could have counted. Its energy hasn't been tested against measurement."], "values": {"unscreened_plasma_energy_of_free_electrons_eV": 4.75, "least_unscreened_plasma_energy_over_polarisations_eV": 3.4, "polarisation_of_plasmon_and_onset": "across c", "lowest_plasmon_eV": 10.91, "interband_onset_eV": null, "reflectance_percent": {"450 nm": 52, "550 nm": 56, "633 nm": 64, "650 nm": 64}, "permittivity_at_633_nm": {"ε1": -9.7, "ε2": 14}, "interband_ε2": {"0.5 eV": 72, "0.75 eV": 62, "1 eV": 26, "1.25 eV": 18, "1.5 eV": 23, "2 eV": 13, "3 eV": 10, "5 eV": 4.0}, "plasmonic_quality_−ε1/ε2_at_633_nm": 0.68, "colour_CIELAB": {"L*": 80, "a*": 2, "b*": 4, "C*": 5}, "sunlight_absorbed_by_an_opaque_piece_percent": 34, "daylight_through_a_10_nm_film_percent": 32, "width_of_hyperbolic_range_eV": 0.0, "absorption_of_a_small_sphere_in_water_um2_per_um3": {"400 to 700 nm": 21, "700 to 1350 nm": 5.7}, "mean_interband_ε2_from_800_to_2500_nm": 38}, "structure": {"cell": {"a": 4.599, "c": 11.963}, "sites": [["Sr", "2g", 0, 0.5, 0.2488], ["Ag", "1a", 0, 0, 0], ["Ag", "2g", 0, 0.5, 0.6389], ["In", "1c", 0.5, 0.5, 0.5], ["In", "1d", 0, 0, 0.5], ["In", "2g", 0, 0.5, 0.8663], ["Ge", "1b", 0.5, 0.5, 0]], "relaxed_in": "r²SCAN", "starting_structure": "a calculated one from the Alexandria database"}, "ground_state": {"method": "r²SCAN", "program": "dft", "energy_above_hull_meV_per_atom": 53, "magnetic_order": "none"}, "notes_on_the_results": {"notes": ["The free electrons' plasma energy is 4.75 eV (5.3 across c and 3.4 along c). The plasmon is given for light polarised across c, where the crystal conducts best. With the transitions between bands, the lowest plasmon lies at 10.91 eV, where that polarisation's ε₁ rises through zero and ε₂, with the free electrons' part, is 0.62.", "For light polarised across c, the ε₂ of the transitions between bands is already over 1 at 0.3 eV, the lowest energy that is looked at, so no onset is given. A clear window, in which it stays under 1 just above the plasmon, is looked for only where the plasmon lies under 5 eV.", "At 633 nm, by axis, ε is −12 + 16i across c and −4.1 + 11i along c. Depending on the polarisation, it reflects 69% across c and 53% along c, a contrast of 15 points by the unrounded values.", "The absorption of a small sphere of it in water has no strong, clear peak between 0.5 and 5 eV, but rises to 124 μm² per μm³ by 5 eV. The sphere's plasmon needs ε₁ near −3.5 and a small ε₂.", "From 2.85 eV to 3.23 eV, ε₁ is negative for one polarisation and positive for another, and that is the widest of several such stretches. But to count as hyperbolic it has to be larger in size than ε₂ in both, and no such range is 0.05 eV wide. Within that stretch it comes nearest at 3.00 eV, where ε is −5.7 + 9.4i across c and 1.5 + 11i along c."]}, "run_times": {"this_property": ["r²SCAN single point with independent-particle optics (10 atoms, 256 k-points, 128-point k-mesh for the optics, 155 bands, k·p interpolation between the k-points): 2.2 min on 4 vCPUs (AMD EPYC)."]}}